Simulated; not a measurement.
{"formula": "SrScO(AsO4)", "space_group": "C2/c", "property": "lattice thermal conductivity", "of": {"temperature_K": 300}, "method": {"name": "the phonons' Boltzmann equation with three-phonon, four-phonon and isotope scattering, and wave-like tunnelling between branches, on forces from r²SCAN", "program": "The DFT code, phono3py 4.13 and FourPhonon 1.3, with our own scripts for the force constants", "known_error": "In our test of r²SCAN near 300 K on 44 crystals that are bonded in three dimensions, it lay typically 13% above single crystals' measured values and 50% above polycrystals', and one in ten was off by a factor of 2."}, "notes": ["The crystal is taken as perfectly ordered, and any mixing of its elements on one kind of site, as in a solid solution, would usually lower the conductivity, and greatly if their masses differ widely.", "The conductivity is a mean over directions, for the perfect lattice as it is at 0 K, whether or not that survives to this temperature.", "The force constants were fitted to the forces in 86 randomly displaced supercells, with Born charges found by perturbation theory with r²SCAN.", "The strongest bonds set the cubic forces' share, which says little of a loosely held atom.", "The carriers' medians are weighted by the heat that each mode carries, and that of the free path needn't be the product of the other two. These medians follow whichever modes still carry the heat, so more scattering can raise them.", "Branches are counted from the lowest at each wavevector.", "The phonons' mesh has 490 wavevectors, and a listed mode's share of the heat is that of all its equivalent wavevectors together. The modes nearest Γ also stand for the longer waves that the mesh misses, so their shares, and those of the lowest frequencies, depend on the mesh.", "Tunnelling between branches is in the conductivity, and is left out of the shares of the heat and of the medians.", "An element's sites are numbered in the order in which the structure lists them.", "Wavevectors q are in the reciprocal axes of the conventional cell. After ≡ comes the shortest equivalent one.", "The remaining notes are on the crystal's structure and ground state.", "The gap in r²SCAN is typically 20 to 30% too narrow, by our tests."], "structure": {"cell": {"a": 6.966, "b": 9.352, "c": 7.308, "beta": 112.55}, "sites": [["Sr", "4e", 0, 0.3272, 0.25], ["Sc", "4a", 0, 0, 0], ["As", "4e", 0, 0.6804, 0.25], ["O", "4e", 0, 0.0761, 0.25], ["O", "8f", 0.1046, 0.2159, 0.6214], ["O", "8f", 0.1743, 0.4285, 0.9176]], "relaxed_in": "r²SCAN", "starting_structure": "a calculated one from the Alexandria database"}, "values": {"conductivity_W_per_m_K": 2.7, "conductivity_by_axis_W_per_m_K": {"a": 3.0, "b": 2.4, "c": 2.5}, "principal_conductivities_W_per_m_K": [2.4, 2.5, 3.3], "isotopically_pure_conductivity_W_per_m_K": 2.7, "conductivity_in_100_nm_grains_W_per_m_K": 2.3, "conductivity_by_axis_within_one_100_nm_grain_W_per_m_K": {"a": 2.5, "b": 2.0, "c": 2.3}, "frequency_below_which_heat_is_carried_in_100_nm_grains_cm-1": {"50%": 94, "90%": 558}, "percent_of_heat_by_the_lowest_three_branches_in_100_nm_grains": 45, "lattice_thermal_diffusivity_mm2_per_s": 1.2, "isochoric_heat_capacity_MJ_per_m3_K": 2.28, "heat_carriers": {"median_free_path_nm": 6.6, "median_speed_km_per_s": 3.0, "median_lifetime_ps": 2.5, "percent_of_heat_capacity_that_carries_half_the_heat": 1.6}, "frequency_below_which_heat_is_carried_cm-1": {"50%": 71, "90%": 510}, "percent_of_heat_by_frequency_cm-1": {"0 to 100": 61, "100 to 200": 18, "200 to 300": 6, "300 to 400": 2, "400 to 500": 2, "500 to 600": 5, "600 to 700": 5, "over 700": 1}, "percent_of_heat_by_branch": {"1": 17, "2": 22, "3": 15, "4": 5, "5": 5, "6": 4, "7 to 48": 31}, "modes_that_carry_the_most_heat": [{"branch": 2, "at": "q = (0, 0, 1/7)", "equivalent_wavevectors": 2, "frequency_cm-1": 25, "speed_km_per_s": 4.6, "lifetime_ps": 30, "percent_of_heat": 3.8}, {"branch": 2, "at": "q = (1/7, 0, 0)", "equivalent_wavevectors": 2, "frequency_cm-1": 25, "speed_km_per_s": 3.4, "lifetime_ps": 42, "percent_of_heat": 3.1}, {"branch": 1, "at": "q = (1/7, 0, 0)", "equivalent_wavevectors": 2, "frequency_cm-1": 21, "speed_km_per_s": 2.6, "lifetime_ps": 71, "percent_of_heat": 3.0}, {"branch": 3, "at": "q = (0, 1/5, 0)", "equivalent_wavevectors": 2, "frequency_cm-1": 52, "speed_km_per_s": 7.2, "lifetime_ps": 8.4, "percent_of_heat": 2.8}, {"branch": 2, "at": "q = (0, 1/5, 0)", "equivalent_wavevectors": 2, "frequency_cm-1": 25, "speed_km_per_s": 3.4, "lifetime_ps": 38, "percent_of_heat": 2.8}, {"branch": 3, "at": "q = (1/7, 0, 0)", "equivalent_wavevectors": 2, "frequency_cm-1": 49, "speed_km_per_s": 6.4, "lifetime_ps": 7.3, "percent_of_heat": 1.8}, {"branch": 2, "at": "q = (1/7, 1/5, 0)", "equivalent_wavevectors": 4, "frequency_cm-1": 43, "speed_km_per_s": 4.0, "lifetime_ps": 9.4, "percent_of_heat": 1.6}, {"branch": 1, "at": "q = (1/7, 1/5, −1/7)", "equivalent_wavevectors": 4, "frequency_cm-1": 37, "speed_km_per_s": 3.3, "lifetime_ps": 13, "percent_of_heat": 1.5}], "heat_capacity_weighted_anharmonic_linewidth_percent_of_frequency": 3.4, "cubic_forces_at_classical_thermal_displacements_percent_of_harmonic": 16, "four_phonon_percent_of_heat_carrying_phonons_scattering": 14, "tunnelling_percent_of_conductivity": 16}, "ground_state": {"method": "r²SCAN", "program": "dft", "energy_above_hull_meV_per_atom": 30, "magnetic_order": "none"}, "notes_on_the_results": {"notes": ["The direction of the lowest principal value lies along b.", "The conductivity would be 16% higher without four-phonon scattering, and 1% lower in the relaxation-time approximation.", "Our own correction for the longest sound waves, which phono3py's mesh samples poorly, gives 11% of the conductivity.", "The grains' walls are taken to scatter every phonon. The conductivity in grains includes 0.45 W/(m K) of tunnelling, which was calculated again with the walls' scattering added to the modes' widths. The values by axis within one grain include tunnelling.", "Tunnelling isn't calculated again for the mean values without four-phonon scattering and with one isotope of each element, but is held at 0.45 W/(m K).", "By the fitted force constants, the lowest optical mode at Γ is 61 cm⁻¹, with 87% of its kinetic energy on Sr and 10% on O; and the lowest mode of the waves that double the cell, at the zone-boundary point q = (1, 0, 0) ≡ (0, 1, 0), is 25 cm⁻¹, with 52% of its kinetic energy on Sr and 38% on O (16% on O1 and 11% on O3). Under 40 cm⁻¹ the fit can be off by tens of cm⁻¹, and can hide a weak instability. A mode can be low because its atoms are heavy, so these shares needn't show which atom is held most loosely.", "A separate calculation of its harmonic spectrum, by frozen waves, found no imaginary mode at its own wavevectors."]}, "run_times": {"this_property": ["Drawing of randomly displaced supercells: 3 s on 4 vCPUs (Intel Xeon).", "r²SCAN single point, 68 runs: from 6 s (48 atoms, 9 k-points) to 23 s (80 atoms, 9 k-points) on 16 vCPUs (AMD EPYC), summing to 14 min.", "r²SCAN single point, 22 runs: from 16 s (48 atoms, 4 k-points) to 26 s (48 atoms, 2×2×2 k-mesh) on 4 vCPUs (AMD EPYC), summing to 7.7 min.", "r²SCAN DFPT permittivity and Born charges with their ground state (16 atoms, 45 k-points, further k-points of its own for the field's response): 16 s on 16 vCPUs (AMD EPYC).", "phono3py and FourPhonon, phonon Boltzmann transport with three-phonon scattering and randomly sampled four-phonon processes, after a fit of force constants to given forces (16 atoms, 490 three-phonon q-points): 6.2 min on 16 vCPUs (Intel Xeon).", "Together these used 6.0 vCPU-hours."]}}